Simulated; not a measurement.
{"material": "amorphous SiO₂/largely crystalline HfO₂ with an oxide layer of 50% Ba and 50% W", "family": "dipole layers between amorphous silica and largely crystalline hafnia", "design": {"dopant": "Ba", "codopant": "W", "share": 50}, "added_cations_1e14_per_cm2": {"Ba": 3.63, "W": 3.63}, "method": "Learned potentials made this structure. NEP89 quenched the two films, and PET-MAD relaxed them, and then, with every mass set to 25 u, melted the middle of the stack at 5000 K, held it at 3200 K for 4.5 ps, cooled it to 1400 K in 9 ps and then to 100 K, and relaxed it. r²SCAN at 500 eV (PAW, Γ point, dipole correction) then relaxed it for up to 12 steps, towards 0.12 eV/Å. Atoms tagged 0 stayed where the potentials put them, and those tagged 2 moved as one body. The undoped stacks' and crystalline oxides' values were calculated beforehand in the DFT code, with the same PAW files. A threshold shift is the vacuum step of a blank, which is the same stack with a layer of HfO₂, less this stack's.", "check_against_measurements": "This method missed its check: for six elements, differences between mean shifts were 0.32 V off, where 0.25 was allowed and predicting no change gives 0.44. That supports a large change's direction, and not its size. The other quantities are unchecked. No measured shift was compared for Ba. No measured shift was compared for W.", "limits": "There is no silicon channel, gate metal or fixed charge, and the layer was put at the interface by hand. The potentials have no explicit long-range electrostatics. PET-MAD's energies favour large dipoles more than r²SCAN's do, so it probably exaggerates differences between layers. The slab's free faces can set its gap. The melt's height is fixed by an assumed volume for each oxide, which the added thickness mostly repeats.", "note": "This is one small glass. Its step scatters from glass to glass by 0.6 to 1.2 V, depending on the layer, so only the mean of many is a prediction. A state's shares are as the DFT code divides it among the atoms, and another division would give other shares.", "zero_of_the_shifts": "The blank only adds HfO₂ to HfO₂, which should shift nothing, yet its vacuum step lies 0.26 ± 0.05 V from that of the stack with no layer, for an unknown cause. So the zero of these shifts is unsure by about that much, and those from the blank were mostly more negative than the measured ones.", "threshold_shift_of_all_cells_V": {"mean": -0.804, "standard_error": 0.086, "cells": 128, "mean_from_the_stack_with_no_layer": -0.54}, "r2SCAN": {"vacuum_step_hafnia_less_silica_eV": -0.746, "slab_gap_eV": 3.428, "highest_filled_state_shares": {"O": 0.95, "Si": 0.0, "Hf": 0.05, "W": 0.0, "Ba": 0.0}, "lowest_empty_state_shares": {"O": 0.41, "Si": 0.01, "Hf": 0.01, "W": 0.56, "Ba": 0.01}, "threshold_shift_V": -0.544, "largest_force_left_eV_per_angstrom": 0.702, "dopants": {"Ba": {"effective_coordination_number": 5.91, "oxygen_bond_angstrom": 2.729, "share_of_its_oxygens_on_Si": 0.39, "share_of_its_oxygens_on_Hf": 0.39}, "W": {"effective_coordination_number": 4.12, "oxygen_bond_angstrom": 1.815, "share_of_its_oxygens_on_Si": 0.12, "share_of_its_oxygens_on_Hf": 0.38}}, "Si_O_Si_bridges": 45, "oxygens_on_one_Si": 6, "O_O_bonds": 0}, "structure_from_the_learned_potentials": {"cell_angstrom": [10.5, 10.5, 30.0], "elements": "O Si O Si O O O Si Si Si Si O O O O O O O Si O O O O O O O O Si Si O O O Si Si Si Si O O O O O Si O Si Si O O Si O O O Si Si Si O O Si O O O O O O O O O O Si Si O O Si O O O Hf Hf O O O O Hf Hf O O Hf O O O Hf Hf O Hf O O O O O O Hf Hf Hf O Hf Hf O O O O O O O O O Hf Hf Hf O O O O Hf Hf O O O Hf O O Hf O Hf Hf O Hf O O O O Hf O O O O O O O W O O O W O O O O W O O Ba Ba O O O Ba O W Ba", "tags": "000111001000100001110011001000101100001100001110000111111100111110111110122111221122221221111121112222111211111111122221222222111121212122122222111111111111111111111111", "positions_angstrom": [[5.39, 8.342, 5.673], [2.246, 3.444, 5.757], [2.34, 6.485, 7.741], [3.625, 9.003, 10.675], [9.087, 5.557, 10.345], [4.447, 1.363, 16.129], [1.194, 2.421, 5.04], [0.856, 8.887, 6.256], [7.662, 4.928, 9.875], [4.861, 2.137, 6.372], [2.404, 6.354, 6.112], [0.125, 1.775, 7.365], [9.644, 9.26, 10.125], [1.341, 10.381, 5.818], [5.27, 7.155, 7.989], [6.27, 3.005, 6.384], [5.158, 4.375, 8.232], [3.599, 3.957, 10.214], [2.003, 0.993, 10.838], [4.114, 6.181, 11.926], [3.773, 2.955, 5.465], [7.704, 4.504, 8.268], [8.944, 0.155, 12.332], [2.894, 4.215, 12.864], [3.962, 6.274, 5.744], [1.108, 8.76, 7.853], [2.55, 8.239, 9.796], [6.443, 4.4, 7.237], [5.823, 9.786, 6.287], [7.312, 9.922, 5.698], [7.425, 0.09, 10.261], [1.628, 7.661, 5.517], [3.986, 4.557, 11.719], [6.367, 2.862, 11.347], [0.986, 2.712, 8.345], [5.941, 8.342, 8.845], [6.418, 5.698, 6.244], [5.719, 9.681, 7.916], [3.392, 0.138, 10.681], [10.204, 8.395, 12.527], [4.353, 1.982, 7.923], [0.433, 1.247, 5.861], [5.031, 0.62, 5.814], [8.786, 10.09, 6.251], [10.051, 9.739, 11.604], [5.121, 8.619, 10.218], [3.427, 8.645, 12.256], [1.553, 7.498, 8.755], [9.752, 8.802, 5.988], [9.444, 0.815, 5.399], [1.853, 4.984, 5.422], [1.459, 3.46, 12.646], [0.095, 5.052, 10.146], [3.615, 7.235, 13.108], [0.968, 10.425, 11.449], [2.154, 2.055, 12.025], [7.341, 0.15, 11.909], [5.532, 2.321, 10.08], [0.121, 3.906, 8.992], [8.699, 10.322, 7.866], [7.533, 8.242, 9.078], [6.503, 5.864, 10.369], [5.383, 3.848, 12.201], [0.748, 6.478, 9.698], [1.607, 1.726, 9.475], [2.088, 3.343, 7.356], [0.733, 4.37, 11.469], [8.32, 9.653, 9.276], [4.561, 3.15, 9.087], [7.698, 3.541, 10.801], [6.688, 1.604, 12.321], [5.295, 6.881, 6.387], [6.094, 7.534, 21.322], [7.815, 0.561, 24.956], [7.487, 9.311, 23.143], [4.668, 5.822, 20.798], [7.409, 0.401, 19.554], [3.556, 7.557, 21.009], [10.256, 0.566, 24.905], [4.958, 9.317, 22.947], [0.801, 9.368, 19.357], [2.095, 4.096, 19.706], [1.124, 4.06, 23.432], [2.564, 4.059, 24.958], [5.005, 7.565, 24.905], [8.961, 5.811, 24.532], [8.56, 5.878, 19.361], [7.815, 4.06, 24.96], [2.238, 2.31, 23.144], [9.923, 2.273, 20.798], [7.363, 7.507, 19.723], [2.175, 0.392, 17.482], [7.44, 4.122, 19.612], [3.247, 2.386, 19.275], [2.565, 0.56, 24.958], [7.063, 5.295, 14.831], [6.121, 0.648, 21.115], [3.606, 0.607, 21.037], [7.487, 2.312, 23.145], [3.709, 5.81, 24.533], [3.71, 9.309, 24.532], [6.374, 4.062, 23.433], [0.137, 7.991, 15.424], [9.982, 5.838, 20.831], [9.963, 9.295, 20.827], [2.237, 9.311, 23.143], [6.991, 2.387, 15.749], [8.817, 7.577, 21.164], [2.318, 9.758, 15.028], [3.577, 4.078, 21.125], [8.384, 2.241, 19.294], [6.083, 5.788, 19.374], [6.14, 3.968, 21.245], [5.214, 4.134, 16.78], [4.704, 2.368, 20.751], [1.124, 0.561, 23.432], [8.961, 2.311, 24.533], [10.256, 4.066, 24.902], [10.21, 2.318, 22.948], [0.863, 7.558, 21.239], [7.816, 7.56, 24.957], [1.125, 7.561, 23.43], [8.96, 9.31, 24.532], [2.565, 7.559, 24.956], [10.209, 9.32, 22.946], [10.208, 5.82, 22.946], [4.655, 9.299, 20.827], [0.872, 0.614, 21.275], [8.856, 0.511, 21.049], [2.066, 7.563, 19.505], [2.237, 5.809, 23.143], [2.114, 0.612, 19.6], [6.374, 7.561, 23.432], [6.004, 9.131, 19.325], [6.374, 0.56, 23.431], [0.816, 5.784, 19.312], [7.487, 5.81, 23.146], [10.256, 7.566, 24.903], [3.278, 5.79, 19.236], [3.71, 2.31, 24.534], [4.96, 2.316, 22.949], [5.005, 4.065, 24.905], [5.006, 0.562, 24.904], [4.958, 5.819, 22.948], [4.628, 7.446, 14.284], [0.88, 4.077, 21.311], [9.747, 5.958, 13.814], [0.328, 7.284, 13.854], [2.063, 6.793, 13.543], [0.605, 3.142, 13.921], [10.26, 10.425, 16.334], [1.348, 9.631, 16.515], [0.751, 2.396, 19.281], [1.966, 8.097, 17.377], [6.54, 0.598, 17.636], [6.489, 9.56, 12.666], [5.774, 2.142, 16.985], [5.851, 2.694, 18.931], [8.51, 9.222, 19.268], [9.695, 2.406, 15.83], [6.875, 6.883, 12.629], [7.892, 4.39, 17.399], [6.524, 6.997, 17.04], [8.88, 4.049, 21.048], [4.264, 0.507, 13.557], [3.331, 9.33, 19.272], [6.623, 5.288, 16.512], [4.719, 8.916, 16.995]]}, "structure_after_r2SCAN": {"cell_angstrom": [10.5, 10.5, 30.0], "elements": "O Si O Si O O O Si Si Si Si O O O O O O O Si O O O O O O O O Si Si O O O Si Si Si Si O O O O O Si O Si Si O O Si O O O Si Si Si O O Si O O O O O O O O O O Si Si O O Si O O O Hf Hf O O O O Hf Hf O O Hf O O O Hf Hf O Hf O O O O O O Hf Hf Hf O Hf Hf O O O O O O O O O Hf Hf Hf O O O O Hf Hf O O O Hf O O Hf O Hf Hf O Hf O O O O Hf O O O O O O O W O O O W O O O O W O O Ba Ba O O O Ba O W Ba", "tags": "000111001000100001110011001000101100001100001110000111111100111110111110122111221122221221111121112222111211111111122221222222111121212122122222111111111111111111111111", "positions_angstrom": [[5.39, 8.342, 5.673], [2.246, 3.444, 5.757], [2.34, 6.485, 7.741], [3.65, 8.977, 10.653], [9.108, 5.52, 10.377], [5.2, 1.218, 15.657], [1.194, 2.421, 5.04], [0.856, 8.887, 6.256], [7.701, 4.87, 9.874], [4.861, 2.137, 6.372], [2.404, 6.354, 6.112], [0.125, 1.775, 7.365], [9.653, 9.23, 10.183], [1.341, 10.381, 5.818], [5.27, 7.155, 7.989], [6.27, 3.005, 6.384], [5.158, 4.375, 8.232], [3.667, 3.979, 10.211], [2.065, 1.001, 10.779], [4.266, 6.204, 11.899], [3.773, 2.955, 5.465], [7.704, 4.504, 8.268], [8.986, 0.164, 12.332], [3.03, 4.246, 12.832], [3.962, 6.274, 5.744], [1.108, 8.76, 7.853], [2.574, 8.21, 9.784], [6.443, 4.4, 7.237], [5.823, 9.786, 6.287], [7.312, 9.922, 5.698], [7.458, 0.083, 10.27], [1.628, 7.661, 5.517], [4.119, 4.59, 11.689], [6.424, 2.824, 11.324], [0.986, 2.712, 8.345], [5.941, 8.342, 8.845], [6.418, 5.698, 6.244], [5.719, 9.681, 7.916], [3.423, 0.105, 10.616], [10.387, 8.502, 12.649], [4.353, 1.982, 7.923], [0.433, 1.247, 5.861], [5.031, 0.62, 5.814], [8.786, 10.09, 6.251], [10.119, 9.749, 11.648], [5.15, 8.599, 10.22], [3.493, 8.621, 12.224], [1.553, 7.498, 8.755], [9.752, 8.802, 5.988], [9.444, 0.815, 5.399], [1.853, 4.984, 5.422], [1.62, 3.483, 12.572], [0.126, 5.05, 10.152], [3.804, 7.247, 13.096], [0.992, 10.495, 11.404], [2.315, 2.085, 11.926], [7.388, 0.146, 11.927], [5.562, 2.3, 10.062], [0.121, 3.906, 8.992], [8.699, 10.322, 7.866], [7.537, 8.246, 9.08], [6.525, 5.788, 10.355], [5.49, 3.849, 12.172], [0.73, 6.489, 9.687], [1.664, 1.731, 9.426], [2.088, 3.343, 7.356], [0.846, 4.378, 11.427], [8.352, 9.644, 9.294], [4.586, 3.143, 9.09], [7.765, 3.457, 10.741], [6.699, 1.578, 12.308], [5.295, 6.881, 6.387], [6.99, 7.299, 20.567], [8.722, 0.393, 24.267], [8.394, 9.143, 22.454], [5.556, 5.634, 20.123], [8.251, 0.274, 18.887], [4.453, 7.364, 20.326], [11.163, 0.398, 24.216], [5.866, 9.149, 22.257], [1.579, 9.235, 18.553], [2.982, 3.913, 19.017], [2.032, 3.893, 22.742], [3.471, 3.892, 24.269], [5.913, 7.398, 24.216], [9.868, 5.643, 23.842], [9.369, 5.683, 18.754], [8.722, 3.893, 24.271], [3.145, 2.143, 22.455], [10.841, 2.11, 20.124], [8.214, 7.388, 18.936], [2.956, 0.152, 16.743], [8.331, 3.908, 19.046], [4.146, 2.195, 18.576], [3.472, 0.392, 24.268], [7.319, 5.44, 14.654], [7.01, 0.494, 20.496], [4.477, 0.439, 20.36], [8.394, 2.144, 22.455], [4.617, 5.642, 23.844], [4.618, 9.141, 23.842], [7.282, 3.894, 22.744], [0.276, 7.797, 15.604], [10.837, 5.689, 20.163], [10.809, 9.134, 20.127], [3.144, 9.143, 22.454], [7.652, 2.403, 15.121], [9.708, 7.432, 20.429], [2.094, 9.368, 14.49], [4.452, 3.902, 20.434], [9.332, 2.113, 18.603], [6.87, 5.464, 18.57], [7.009, 3.855, 20.612], [5.868, 3.955, 16.491], [5.574, 2.179, 20.12], [2.031, 0.393, 22.743], [9.868, 2.144, 23.844], [11.163, 3.898, 24.213], [11.117, 2.15, 22.258], [1.746, 7.426, 20.526], [8.723, 7.393, 24.268], [2.032, 7.393, 22.74], [9.868, 9.143, 23.843], [3.472, 7.392, 24.267], [11.116, 9.152, 22.257], [11.116, 5.652, 22.257], [5.504, 9.133, 20.17], [1.775, 0.439, 20.553], [9.739, 0.374, 20.358], [2.95, 7.324, 18.815], [3.144, 5.642, 22.454], [3.008, 0.456, 18.882], [7.282, 7.393, 22.743], [6.833, 9.076, 18.686], [7.281, 0.392, 22.742], [1.665, 5.576, 18.642], [8.395, 5.642, 22.456], [11.163, 7.398, 24.213], [4.148, 5.612, 18.557], [4.617, 2.142, 23.844], [5.867, 2.149, 22.26], [5.912, 3.897, 24.215], [5.913, 0.395, 24.215], [5.866, 5.652, 22.259], [4.929, 7.494, 14.162], [1.785, 3.871, 20.62], [10.089, 6.032, 13.687], [0.613, 7.37, 13.942], [2.324, 6.769, 13.649], [0.828, 3.094, 13.855], [10.719, 10.317, 16.437], [1.736, 9.375, 16.277], [1.63, 2.246, 18.544], [2.706, 7.825, 16.804], [7.465, 0.526, 16.945], [6.547, 9.542, 12.672], [6.554, 2.062, 16.419], [6.788, 2.428, 18.426], [9.327, 9.088, 18.612], [10.328, 2.302, 15.933], [7.102, 6.94, 12.493], [8.59, 4.265, 16.846], [7.402, 7.053, 16.815], [9.784, 3.868, 20.439], [4.137, 0.474, 13.435], [4.14, 9.16, 18.635], [7.199, 5.273, 16.372], [5.52, 8.937, 16.354]]}, "run_times": ["melt and quench of 2 cells with the learned potential PET-MAD, 64 runs (168 atoms): 2,217 to 6,016 s each on 4 vCPUs (AMD EPYC, Intel Xeon).", "r²SCAN relaxation, 128 runs (168 atoms): 144 to 1,282 s each on 16 vCPUs (AMD EPYC, Intel Xeon).", "HSE06 single point, 4 runs (168 atoms): 447 to 1,241 s each on 16 vCPUs (AMD EPYC, Intel Xeon)."]}